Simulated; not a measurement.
{"formula": "ScZn12", "space_group": "I4/mmm", "property": "electron–phonon coupling and superconductivity", "method": {"name": "Harmonic phonons and their coupling to the electrons by linear response in r²SCAN, without spin–orbit coupling, and then the isotropic Eliashberg equations, with an assumed μ* of 0.13, the conventional value (arXiv:cond-mat/9604124), which we take at the phonons' root mean square energy", "program": "dft", "known_error": "In our tests on 39 superconductors it gave 0.3 to 5.5 times the measured transition temperature, and typically 1.3 times, on 20 its λ was typically 1.5 times the value inferred from experiment, and a few metals that hardly superconduct, or don't, got transitions of up to 12 K."}, "notes": ["The mesh of phonons stands for a supercell 15 Å wide. The electrons' smearing of 0.4 eV, with which the phonons were calculated, can hide a weak charge-density wave. For the sums over the Fermi surface, the phonons and their coupling were interpolated onto a much denser mesh.", "A transition temperature of zero means that none was found down to 0.1 K."], "caution": "Some of these results are doubtful; see the notes after them.", "structure": {"cell": {"a": 8.656, "c": 5.095}, "sites": [["Sc", "2a", 0, 0, 0], ["Zn", "8f", 0.25, 0.25, 0.25], ["Zn", "8i", 0.3519, 0, 0], ["Zn", "8j", 0.2858, 0.5, 0]], "relaxed_in": "r²SCAN", "starting_structure": "a measured one from the Crystallography Open Database"}, "values": {"electron_phonon_coupling_lambda": 0.28, "lambda_by_the_element_that_moves": {"Sc": 0.02, "Zn": 0.26}, "three_lowest_branches_share_of_lambda_percent": 21, "most_strongly_coupled_share_of_the_zone_that_gives_half_of_lambda_percent": 45, "superconducting_temperature_K": 0.0, "superconducting_temperature_at_other_mu_star_K": {"0.10": 0, "0.16": 0}, "superconducting_temperature_anisotropic_K": 0.0, "sommerfeld_coefficient_with_phonon_enhancement_mJ_per_K2_per_mol_of_formula_units": 7.1, "states_of_both_spins_at_fermi_level_per_eV_per_atom": 0.18, "plasma_energy_eV": 5.8, "root_mean_square_fermi_speed_1e6_m_per_s": 1.02, "coupling_weighted_logarithmic_mean_phonon_energy_meV": 13, "coupling_weighted_root_mean_square_phonon_energy_meV": 16, "lambda_times_mean_square_phonon_energy_meV2": 70, "phonon_energy_below_which_half_of_lambda_lies_meV": 13, "highest_phonon_energy_meV": 37}, "ground_state": {"method": "r²SCAN", "program": "dft", "energy_above_hull_meV_per_atom": 0, "magnetic_order": "none"}, "notes_on_the_results": {"notes": ["With an eighth of the points on the mesh for the Fermi surface, λ comes out within 1%. The full mesh's density of states is within 3% of the converged one. The phonons' own mesh wasn't refined. The phonons were calculated directly at none of the wavevectors that would double the primitive cell, so an instability there could be missed."]}, "run_times": {"this_property": ["r²SCAN single point, 2 runs (13 atoms): 7 s (45 k-points) and 24 s (500 k-points) on 4 vCPUs.", "r²SCAN relaxation, 2 runs (13 atoms): 11 s (180 k-points, 6 steps) and 12 s (500 k-points, 5 steps) on 16 vCPUs (Intel Xeon).", "r²SCAN DFPT electron–phonon coupling with its ground state, Boltzmann resistivity and Eliashberg equations (13 atoms, 6×6×6 k-mesh, 3×3×3 q-mesh, 16×16×16 fine k- and q-mesh): 43 min on 60 vCPUs (AMD EPYC).", "Together these used 43 vCPU-hours."]}}